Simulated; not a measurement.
{"material": "amorphous Si₇₀H₁₆N₁₄ at 2.475 g/cm³", "family": "covalent amorphous films", "design": {"base": "Si", "second": "N", "second_percent": 14, "third": "H", "third_percent": 16, "fourth": null, "fourth_percent": 0, "packing": 104}, "nominal_atomic_percent": {"H": 16.0, "N": 14.0, "Si": 70.0}, "method": "One cell of this glass, which learned potentials quenched from the melt and DFT then relaxed. One cell's values scatter about the glass's. Springs hindered gas molecules from forming while it was hot, and where there is Si they also hinder any O from bonding to C or H. The density is an input. So fast a quench leaves far more dangling bonds than a real film has, and the composition may really crystallise or unmix. VASP then calculated the cells in r²SCAN+rVV10 at one k-point, without spin. A cell counts as relaxed if no force is over 0.15 eV/Å. A learned potential proposes how the ions follow a strain or a field, and directions in which it slides are pinned. That can leave one cell's modulus a fifth too high. The moduli are Voigt's averages, an upper bound. Neighbours are counted within 0.4 Å of the sum of their covalent radii but not across four-membered rings, and their means are over the atoms other than hydrogen. The mean bond length averages each kind of bond's median, and leaves out bonds to hydrogen. The formation energy is from the elements' crystals and molecules, whose runs had their own cutoff and k-meshes, with no correction. The electrons' responses are plain r²SCAN's. The spectrum is of independent electrons on a finer mesh, with the empty bands raised by HSE06's shift. The index is at 633 nm, from ε∞ in a finite field, with that spectrum's dispersion. A defect's absorption can pull a cell's index below √ε∞.", "check_against_measurements": {"summary": "Against measurements on deposited films, at their measured densities, this method's mean error, and its root-mean-square error in a change, were: Young's modulus 15% high and 31% (9 cases, and 4 with no value); index 31% high and 76% (10 cases, and 7 with no value); dielectric constant κ 4% low and 23% (13 cases, and 1 with no value). Over amorphous materials of all sorts, they were 1% high and 2% for 50 bond lengths, and 1% high and 13% for 53 coordination numbers. The index did no better than predicting no change. No formation energy or thermal conductivity was compared.", "properties": {"Young's modulus": {"bar": "missed, with an error in a change of 31%, against a bar of 22% and 143% for predicting no change", "least_change_taken_as_resolved": "37%"}, "dielectric constant κ": {"bar": "missed, with an error in a change of 23%, against a bar of 15% and 40% for predicting no change", "least_change_taken_as_resolved": "27%"}, "mean bond length": {"bar": "missed, with an error in a change of 2.7% among films, against a bar of 2% and 22% for predicting no change", "least_change_taken_as_resolved": "4%"}, "mean coordination number": {"bar": "missed, with an error in a change of 13% (15% among films), against a bar of 10% and 69% for predicting no change", "least_change_taken_as_resolved": "17%"}}, "failed": {"refractive index": "an error in a change of 76%, against a bar of 3.5% and 18% for predicting no change"}}, "atoms_in_the_cell": {"H": 18, "N": 16, "Si": 79}, "density_g_per_cm3": 2.475, "youngs_modulus_gpa": 122.132, "mean_coordination": 3.821, "mean_bond_length_angstrom": 2.177, "formation_energy_ev_per_atom": -0.006, "pressure_gpa": 4.061, "bulk_modulus_gpa": 84.43, "shear_modulus_gpa": 48.507, "failures": [], "structure_from_the_learned_potential": {"cubic_cell_side_angstrom": 11.819, "positions_angstrom": {"H": [[2.616, 4.48, 5.483], [5.06, 1.437, 7.238], [11.638, 5.672, 5.631], [7.764, 2.672, 8.628], [8.129, 7.831, 6.698], [9.723, 1.522, 7.829], [6.331, 0.606, 4.398], [7.952, 11.465, 4.131], [2.975, 5.102, 7.132], [5.676, 10.605, 9.801], [9.855, 3.607, 9.098], [8.527, 3.331, 6.279], [6.328, 4.207, 7.464], [6.749, 5.784, 11.372], [1.08, 0.622, 3.556], [8.623, 6.402, 0.006], [7.573, 9.835, 8.845], [9.139, 10.699, 7.937]], "N": [[0.604, 5.13, 8.303], [0.287, 6.09, 3.109], [9.878, 3.937, 8.128], [10.753, 7.552, 1.038], [7.566, 1.191, 6.584], [2.004, 7.035, 5.273], [1.976, 4.433, 4.694], [10.426, 4.813, 1.103], [3.116, 4.333, 9.56], [10.035, 6.156, 9.678], [11.495, 3.824, 10.524], [2.113, 9.841, 6.29], [3.243, 8.602, 3.943], [0.747, 6.483, 10.661], [5.857, 8.88, 3.089], [2.621, 7.05, 8.784]], "Si": [[6.828, 5.138, 8.512], [5.41, 3.294, 4.937], [3.571, 6.996, 4.441], [8.776, 7.183, 3.078], [11.559, 1.575, 0.828], [0.954, 5.833, 4.704], [9.57, 6.302, 1.124], [1.003, 9.485, 11.511], [0.409, 9.551, 3.255], [3.484, 9.891, 0.795], [7.57, 8.513, 9.511], [0.334, 7.473, 2.062], [1.551, 2.788, 4.263], [6.986, 11.127, 0.899], [10.067, 0.706, 2.351], [11.456, 8.93, 8.468], [11.613, 11.739, 3.876], [9.815, 7.92, 9.794], [9.444, 11.204, 10.587], [6.319, 0.307, 7.293], [3.984, 2.467, 6.733], [1.641, 11.537, 6.516], [2.669, 11.503, 8.636], [1.462, 10.93, 1.42], [7.127, 1.72, 4.984], [2.892, 1.158, 5.178], [7.648, 0.785, 11.044], [5.227, 0.479, 2.051], [6.676, 8.984, 11.707], [9.146, 5.544, 8.306], [3.965, 5.746, 2.384], [5.159, 2.734, 2.561], [9.846, 9.217, 3.218], [6.556, 5.289, 4.759], [5.302, 10.55, 5.955], [11.423, 0.61, 10.51], [0.426, 2.511, 9.519], [8.603, 2.406, 7.436], [6.49, 8.931, 4.747], [7.228, 3.533, 1.864], [11.125, 8.596, 6.219], [6.033, 7.237, 8.119], [10.51, 8.907, 11.792], [3.391, 3.695, 1.37], [10.393, 3.459, 0.01], [2.834, 2.692, 9.021], [6.28, 5.617, 2.463], [11.474, 4.576, 2.463], [2.341, 5.398, 8.426], [3.359, 0.396, 0.642], [7.984, 3.053, 11.536], [4.496, 8.596, 11.041], [10.109, 3.815, 4.208], [4.24, 9.536, 2.95], [4.327, 11.559, 4.049], [5.953, 0.235, 9.591], [1.604, 7.162, 0.175], [3.831, 0.988, 10.19], [6.379, 4.52, 10.667], [6.811, 7.866, 2.015], [11.486, 2.595, 5.622], [8.442, 10.199, 4.733], [9.752, 10.463, 6.594], [11.608, 3.671, 7.664], [1.272, 7.75, 9.58], [3.563, 9.828, 7.315], [11.586, 5.398, 9.855], [3.812, 6.652, 0.244], [1.794, 8.76, 4.971], [4.015, 8.068, 8.786], [9.227, 10.591, 1.357], [9.4, 7.041, 6.55], [8.63, 2.324, 3.315], [5.591, 7.071, 5.788], [11.252, 0.316, 6.106], [0.765, 10.673, 9.568], [1.255, 2.959, 1.955], [4.022, 4.572, 11.033], [8.818, 5.651, 4.823]]}}, "structure_relaxed_by_dft": {"cubic_cell_side_angstrom": 11.819, "positions_angstrom": {"H": [[2.695, 4.478, 5.324], [5.027, 1.4, 7.249], [11.61, 5.673, 5.592], [7.735, 2.689, 8.613], [8.122, 7.787, 6.701], [9.688, 1.522, 7.798], [6.429, 0.584, 4.283], [8.084, 11.44, 4.293], [2.965, 5.163, 7.103], [5.67, 10.589, 9.775], [9.866, 3.578, 9.091], [8.497, 3.35, 6.261], [6.289, 4.187, 7.439], [6.738, 5.742, 11.337], [1.084, 0.604, 3.52], [8.553, 6.406, 0.023], [7.565, 9.822, 8.74], [9.388, 10.907, 8.276]], "N": [[0.597, 5.157, 8.295], [0.284, 6.119, 3.081], [9.874, 3.937, 8.127], [10.692, 7.593, 1.032], [7.538, 1.206, 6.546], [2.013, 7.01, 5.275], [1.942, 4.409, 4.641], [10.41, 4.837, 1.075], [3.123, 4.4, 9.535], [10.022, 6.163, 9.699], [11.49, 3.811, 10.497], [2.098, 9.831, 6.318], [3.255, 8.615, 3.985], [0.753, 6.441, 10.698], [5.862, 8.915, 3.088], [2.588, 7.118, 8.808]], "Si": [[6.793, 5.091, 8.512], [5.407, 3.289, 4.894], [3.589, 7.002, 4.451], [8.734, 7.131, 3.114], [11.446, 1.551, 0.778], [0.95, 5.831, 4.685], [9.531, 6.325, 1.125], [0.991, 9.555, 11.626], [0.325, 9.479, 3.36], [3.467, 9.958, 0.807], [7.564, 8.524, 9.476], [0.277, 7.523, 2.043], [1.525, 2.756, 4.221], [7.074, 11.088, 0.873], [10.025, 0.636, 2.35], [11.457, 8.944, 8.608], [11.619, 11.688, 3.83], [9.801, 7.932, 9.892], [9.522, 11.204, 10.17], [6.329, 0.257, 7.244], [4.001, 2.458, 6.678], [1.647, 11.535, 6.531], [2.718, 11.506, 8.639], [1.531, 11.124, 1.499], [7.136, 1.717, 4.927], [2.875, 1.137, 5.138], [7.756, 0.716, 10.969], [5.29, 0.475, 1.941], [6.667, 8.965, 11.697], [9.119, 5.534, 8.335], [3.955, 5.723, 2.395], [5.16, 2.695, 2.526], [9.836, 9.097, 3.498], [6.576, 5.275, 4.725], [5.238, 10.598, 5.861], [11.457, 0.635, 10.418], [0.464, 2.542, 9.469], [8.569, 2.414, 7.413], [6.456, 8.951, 4.759], [7.23, 3.53, 1.848], [11.163, 8.548, 6.385], [6.01, 7.198, 8.127], [10.436, 9.03, 0.042], [3.359, 3.656, 1.359], [10.355, 3.48, 11.788], [2.878, 2.744, 9.006], [6.273, 5.616, 2.425], [11.477, 4.601, 2.429], [2.328, 5.469, 8.402], [3.392, 0.476, 0.539], [7.976, 3.008, 11.506], [4.47, 8.628, 11.065], [10.134, 3.809, 4.181], [4.218, 9.537, 2.948], [4.288, 11.596, 3.939], [6.008, 0.21, 9.55], [1.579, 7.164, 0.206], [3.921, 1.032, 10.123], [6.342, 4.463, 10.661], [6.799, 7.858, 2.034], [11.474, 2.582, 5.606], [8.427, 10.152, 4.951], [9.812, 10.458, 6.76], [11.601, 3.703, 7.641], [1.256, 7.767, 9.685], [3.582, 9.834, 7.294], [11.577, 5.402, 9.859], [3.794, 6.669, 0.253], [1.784, 8.748, 4.993], [4.018, 8.094, 8.802], [9.196, 10.415, 1.642], [9.403, 7.012, 6.59], [8.652, 2.324, 3.289], [5.625, 7.058, 5.78], [11.258, 0.3, 6.081], [0.845, 10.669, 9.635], [1.206, 2.922, 1.902], [3.996, 4.586, 11.04], [8.839, 5.606, 4.86]]}}, "run_times": ["melt and quenches on learned NEPs in LAMMPS, and an anneal on PET-MAD-S 1.6, 6 runs (113 to 114 atoms): 5,724 to 7,188 s each on 4 vCPUs (AMD EPYC).", "r²SCAN+rVV10 relaxation in VASP, 6 runs (113 to 114 atoms): 488 to 1,076 s each on 16 vCPUs (AMD EPYC, Intel Xeon).", "r²SCAN response to a field in VASP, with no result, 2 runs: 124 to 162 s each on 16 vCPUs (AMD EPYC).", "r²SCAN+rVV10 elastic constants in VASP, 6 runs (113 to 114 atoms): 1,328 to 3,976 s each on 16 vCPUs (AMD EPYC).", "HSE06 levels in VASP, 4 runs (113 to 114 atoms): 105 to 191 s each on 16 vCPUs (AMD EPYC).", "r²SCAN optical spectrum in VASP, 4 runs (113 to 114 atoms): 715 to 962 s each on 16 vCPUs (AMD EPYC).", "r²SCAN response to a field in VASP, 2 runs (113 to 114 atoms): 2,896 to 3,260 s each on 16 vCPUs (AMD EPYC).", "r²SCAN+rVV10 force constants in VASP, 2 runs (113 to 114 atoms): 621 to 831 s each on 16 vCPUs (AMD EPYC, Intel Xeon)."]}